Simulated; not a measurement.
{"series": "Sb adatoms at steps of Re", "what_changes": "the step", "about": "These values are gathered from the members' own records, and the series may have further members that aren't given here. A pair of members is compared in the methods that have both. The methods disagree on it if two put it in opposite orders, each by more than any stated margin, and it's otherwise too close to tell if one is within that margin. Signs are counted likewise. A percentage is null where the mean size is within the margin. Agreement between methods doesn't show that they're right.", "quantities": [{"quantity": "barrier for hopping along the step's foot, in eV", "methods_and_checks": ["Plane-wave PAW in the DFT code. Sites and paths were searched on a learned potential that was corrected to each member's first method, and were converged in every semilocal one, while any hybrid's values are single points. The steps lie only four to six rows apart, and wider terraces weren't tried. That, the slab's thinness and its k-mesh can each move a small value by a large part of itself. A barrier for hopping is the highest saddle on the lowest route that was found from the adatom's lowest site to a copy of it, less that site's energy. Against 5 measured barriers along steps, r²SCAN+rVV10's median error is 35% (0.27 eV), and against 10 measured Ehrlich–Schwoebel barriers it is 0.15 eV (120% of their mean size), with 0.68 eV the worst. PBEsol's are 39% and 136%, and RPBE's 30% and 98%. Always guessing the median measured value would err by 18% and 0.05 eV (44%), so both miss our marks. It was noticed afterwards that one measured descent probably counts from a trap at the step's brink. Counted so, r²SCAN+rVV10's median error falls to 0.10 eV (85%), which still misses. Real steps have kinks, at which descent can be easier."], "members": [{"member": "a B step (with a triangular microfacet) of Re(0001)", "r²SCAN+rVV10": 0.51, "PBEsol": 0.491, "RPBE": 0.441}, {"member": "an A step (with a square microfacet) of Re(0001)", "r²SCAN+rVV10": 0.902, "PBEsol": 0.851, "RPBE": 0.822}], "agreement": {"margin": 0.02, "all methods": {"on_each_member's_sign": {"agree": 2, "disagree": 0}, "on_each_pair's_order": {"agree": 1, "disagree": 0}}, "PBEsol against r²SCAN+rVV10": {"on_each_member's_sign": {"agree": 2, "disagree": 0}, "on_each_pair's_order": {"agree": 1, "disagree": 0}, "mean_difference": -0.035, "mean_absolute_difference_as_percent_of_the_mean_size": 5.0, "mean_absolute_difference_in_changes_between_members_as_percent_of_their_mean_size": 8.2}, "RPBE against r²SCAN+rVV10": {"on_each_member's_sign": {"agree": 2, "disagree": 0}, "on_each_pair's_order": {"agree": 1, "disagree": 0}, "mean_difference": -0.0745, "mean_absolute_difference_as_percent_of_the_mean_size": 10.6, "mean_absolute_difference_in_changes_between_members_as_percent_of_their_mean_size": 2.8}}}, {"quantity": "Ehrlich–Schwoebel barrier, by a hop, in eV", "methods_and_checks": ["Plane-wave PAW in the DFT code. Sites and paths were searched on a learned potential that was corrected to each member's first method, and were converged in every semilocal one, while any hybrid's values are single points. The steps lie only four to six rows apart, and wider terraces weren't tried. That, the slab's thinness and its k-mesh can each move a small value by a large part of itself. An Ehrlich–Schwoebel barrier is the descent's saddle less that of the terrace's hop. Against 5 measured barriers along steps, r²SCAN+rVV10's median error is 35% (0.27 eV), and against 10 measured Ehrlich–Schwoebel barriers it is 0.15 eV (120% of their mean size), with 0.68 eV the worst. PBEsol's are 39% and 136%, and RPBE's 30% and 98%. Always guessing the median measured value would err by 18% and 0.05 eV (44%), so both miss our marks. It was noticed afterwards that one measured descent probably counts from a trap at the step's brink. Counted so, r²SCAN+rVV10's median error falls to 0.10 eV (85%), which still misses. Real steps have kinks, at which descent can be easier."], "members": [{"member": "a B step (with a triangular microfacet) of Re(0001)", "r²SCAN+rVV10": 0.323, "PBEsol": 0.388, "RPBE": 0.268}, {"member": "an A step (with a square microfacet) of Re(0001)", "r²SCAN+rVV10": 0.293, "PBEsol": 0.34, "RPBE": 0.22}], "agreement": {"margin": 0.02, "all methods": {"on_each_member's_sign": {"agree": 2, "disagree": 0}, "on_each_pair's_order": {"agree": 1, "disagree": 0}}, "PBEsol against r²SCAN+rVV10": {"on_each_member's_sign": {"agree": 2, "disagree": 0}, "on_each_pair's_order": {"agree": 1, "disagree": 0}, "mean_difference": 0.056, "mean_absolute_difference_as_percent_of_the_mean_size": 18.2, "mean_absolute_difference_in_changes_between_members_as_percent_of_their_mean_size": 60.0}, "RPBE against r²SCAN+rVV10": {"on_each_member's_sign": {"agree": 2, "disagree": 0}, "on_each_pair's_order": {"agree": 1, "disagree": 0}, "mean_difference": -0.064, "mean_absolute_difference_as_percent_of_the_mean_size": 20.8, "mean_absolute_difference_in_changes_between_members_as_percent_of_their_mean_size": 60.0}}}, {"quantity": "energy at the step's foot, from the terrace, in eV", "methods_and_checks": ["Plane-wave PAW in the DFT code. Sites and paths were searched on a learned potential that was corrected to each member's first method, and were converged in every semilocal one, while any hybrid's values are single points. The steps lie only four to six rows apart, and wider terraces weren't tried. That, the slab's thinness and its k-mesh can each move a small value by a large part of itself. It is negative where the step's foot binds the adatom more strongly than the terrace does. It wasn't checked against measurements."], "members": [{"member": "a B step (with a triangular microfacet) of Re(0001)", "r²SCAN+rVV10": -0.62, "PBEsol": -0.659, "RPBE": -0.465}, {"member": "an A step (with a square microfacet) of Re(0001)", "r²SCAN+rVV10": -1.178, "PBEsol": -1.159, "RPBE": -0.993}], "agreement": {"margin": 0.02, "all methods": {"on_each_member's_sign": {"agree": 2, "disagree": 0}, "on_each_pair's_order": {"agree": 1, "disagree": 0}}, "PBEsol against r²SCAN+rVV10": {"on_each_member's_sign": {"agree": 2, "disagree": 0}, "on_each_pair's_order": {"agree": 1, "disagree": 0}, "mean_difference": -0.01, "mean_absolute_difference_as_percent_of_the_mean_size": 3.2, "mean_absolute_difference_in_changes_between_members_as_percent_of_their_mean_size": 10.4}, "RPBE against r²SCAN+rVV10": {"on_each_member's_sign": {"agree": 2, "disagree": 0}, "on_each_pair's_order": {"agree": 1, "disagree": 0}, "mean_difference": 0.17, "mean_absolute_difference_as_percent_of_the_mean_size": 18.9, "mean_absolute_difference_in_changes_between_members_as_percent_of_their_mean_size": 5.4}}}, {"quantity": "adsorption energy at the step's foot, in eV", "methods_and_checks": ["Plane-wave PAW in the DFT code. Sites and paths were searched on a learned potential that was corrected to each member's first method, and were converged in every semilocal one, while any hybrid's values are single points. The steps lie only four to six rows apart, and wider terraces weren't tried. That, the slab's thinness and its k-mesh can each move a small value by a large part of itself. An adsorption energy is from the clean slab and the free atom, and is negative where the atom binds. Against 26 measured adsorption energies of metal atoms, nearly all on metals, r²SCAN+rVV10's median error is 26% (0.53 eV; always guessing the measured median gives 15%), and it binds too strongly in 21. That misses our mark of 10%."], "members": [{"member": "a B step (with a triangular microfacet) of Re(0001)", "r²SCAN+rVV10": -5.052, "PBEsol": -5.28, "RPBE": -4.178}, {"member": "an A step (with a square microfacet) of Re(0001)", "r²SCAN+rVV10": -5.566, "PBEsol": -5.754, "RPBE": -4.659}], "agreement": {"margin": 0.02, "all methods": {"on_each_member's_sign": {"agree": 2, "disagree": 0}, "on_each_pair's_order": {"agree": 1, "disagree": 0}}, "PBEsol against r²SCAN+rVV10": {"on_each_member's_sign": {"agree": 2, "disagree": 0}, "on_each_pair's_order": {"agree": 1, "disagree": 0}, "mean_difference": -0.208, "mean_absolute_difference_as_percent_of_the_mean_size": 3.9, "mean_absolute_difference_in_changes_between_members_as_percent_of_their_mean_size": 7.8}, "RPBE against r²SCAN+rVV10": {"on_each_member's_sign": {"agree": 2, "disagree": 0}, "on_each_pair's_order": {"agree": 1, "disagree": 0}, "mean_difference": 0.89, "mean_absolute_difference_as_percent_of_the_mean_size": 16.8, "mean_absolute_difference_in_changes_between_members_as_percent_of_their_mean_size": 6.4}}}]}